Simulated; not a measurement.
{"formula": "Sr2CoNbO6", "space_group": "Fm-3m", "property": "electronic permittivity and Born charges", "method": {"name": "HSE06 perturbation theory, with the ions held, on the structure from r²SCAN+U (U = 2.3 eV on Co)", "program": "dft", "known_error": "In our tests of HSE06 on 19 crystals without moments, the electronic permittivity was typically 2% from the measured one, and at worst 35% too low."}, "notes": ["The indices and the reflectance, at normal incidence, hold well below the gap and above the vibrations, and the polarisability is by Clausius and Mossotti's relation.", "Tensors have x along a and y in the plane of a and b, and a Born tensor is that of the atom at its site's listed position, with a row for each direction of the field.", "The structure's stability wasn't tested in HSE06.", "The remaining notes are on the crystal's structure and ground state.", "In a compound of low-spin Fe, Co or Ni without moments, the gap in r²SCAN+U can be too wide as well as too narrow."], "values": {"electronic_permittivity": 5.15, "refractive_index": 2.27, "principal_refractive_indices": [2.268, 2.268, 2.268], "birefringence": 0.0, "reflectance_below_the_gap": 0.151, "electronic_polarisability_Å3_per_formula_unit": 16.2, "electronic_permittivity_tensor": [[5.15, 0, 0], [0, 5.15, 0], [0, 0, 5.15]], "born_charges_e": [{"site": "Sr", "mean": 2.57}, {"site": "Co", "mean": 3.36}, {"site": "Nb", "mean": 7.7}, {"site": "O", "mean": -2.7, "tensor": [[-4.88, 0, 0], [0, -1.61, 0], [0, 0, -1.61]]}]}, "structure": {"cell": {"a": 7.771}, "sites": [["Sr", "8c", 0.25, 0.25, 0.25], ["Co", "4a", 0, 0, 0], ["Nb", "4b", 0.5, 0.5, 0.5], ["O", "24e", 0.2462, 0, 0]], "relaxed_in": "r²SCAN+U (U = 2.3 eV on Co)", "starting_structure": "a calculated one from the Alexandria database"}, "ground_state": {"method": "r²SCAN+U", "program": "dft", "energy_above_hull_meV_per_atom": 0, "magnetic_order": "none"}, "run_times": {"this_property": ["HSE06 single point (10 atoms, 4×4×4 k-mesh): 11 s on 16 vCPUs (AMD EPYC).", "HSE06 DFPT permittivity and Born charges with their ground state (10 atoms, 4×4×4 k-mesh, further k-points of its own for the field's response): 42 s on 16 vCPUs (AMD EPYC).", "Together these used 14 vCPU-minutes."]}}